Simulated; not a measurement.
{"material": "amorphous ZrO₂ on InAs", "family": "amorphous insulators on silicon, germanium and other cubic channels", "design": {"channel": "InAs", "host": "Zr", "guest": "Zr", "share": 0.1, "nitrogen": 0}, "what": "one periodic stack of amorphous ZrO₂ and InAs(001), with two interfaces", "formula": "In48Zr50As40O112", "method": "A stack is periodic, with two abrupt interfaces on InAs(001), and has no native oxide, interlayer, hydrogen or fixed charge. Both of the channel's faces end in In. The insulator has just enough extra anions to take the electrons of the faces' cut bonds. The insulator was melted and quenched between the faces by the learned potential PET-MAD, with every mass set to 25 u, under restraints that keep the channel whole, its back bonds free of anions, the anions apart and the film unpolarised. Then r²SCAN relaxed it for up to about eight steps at one k-point, with the channel's inner planes held, and lined up the two sides by the potentials at their atoms. The insulator's edges are medians over 6 cells of the glass alone, which PET-MAD quenched and r²SCAN relaxed. They are from PBE0 with 1/ε∞ of exact exchange, in one snapshot of PET-MAD's zero-point and 300 K vibrations. The channel's edges are HSE06's at r²SCAN's lattice, with the valence edge raised as spin–orbit coupling raises r²SCAN's. The code is our DFT code, but for the channel's lattice and spin–orbit shift and the glass's ε∞, which are VASP's.", "check_against_measurements": {"summary": "This method failed its check, against internal photoemission from one group on 12 channels and photoemission from seven groups on silicon. Between channels, a change in the insulator's conduction edge over the channel's valence edge was 0.68 eV off (root mean square), where 0.5 was allowed and predicting no change gives 0.70. A change of insulator was 0.69 eV off for electrons, against 0.64, and 0.87 for holes, against 0.92. Without silica, both were about twice as far off as predicting no change. Against internal photoemission, the conduction edges of insulators other than silica lay 0.5 eV too low on silicon, on average, and 0.5 eV too high on germanium. Barriers for holes were 0.7 eV too high on average, and Al₂O₃'s and HfO₂'s on silicon 0.9 to 2.3 eV too high. Nine of the alloy channels weren't compared, SiGe among them. The channel's gap, which the barrier for electrons subtracts, is unchecked, as are the density, the permittivity and the bonds.", "properties": {}}, "caveats": ["The potential feels no long-range field, and it sets where the ions near the interface end up, and so the interface's dipole. Melting eight pairs again in r²SCAN moved their mean barriers by up to 0.7 eV, and the standard errors leave that out.", "A stack has a gap if r²SCAN gives it over 0.3 eV at its one k-point. The others are averaged in, and the mean is unsound if they are the majority.", "By our own rule, a cell is partly crystallised if its cations' strongest Bragg peak is over half a perfect crystal's. Glassy ones have 0.15 to 0.4 of it, and some lie between.", "The hybrid's gaps of these glasses can miss those of real films by about 2 eV either way. Silica's is 9.9 eV against a measured 8.9 (Afanas'ev and Stesmans, 2000)."], "this_stack": {"electron_barrier_ev": 2.43, "hole_barrier_ev": 2.781, "r2scan_gap_at_one_k_point_ev": 1.213}, "mean_of_all_stacks": {"electron_barrier_ev": 2.858, "hole_barrier_ev": 2.354, "percent_with_a_gap": 100.0}, "partly_crystallised": false, "strongest_bragg_peak_of_the_cations": 0.217, "mean_atom_of_the_channel_faces": {"bonds_to_insulator_anions": 2.375, "bonds_to_insulator_cations": 0.062, "bonds_along_the_face": 0.0, "share_with_under_four_bonds": 0.0}, "largest_force_left_ev_angstrom": 0.353, "quench_ps": 13.8, "structure_from_learned_potential": {"lattice_angstrom": [[12.219, 0.0, 0.0], [0.0, 12.219, 0.0], [0.0, 0.0, 32.181]], "sites_fractional": [["In", 0.0124, 0.0397, 0.4789], ["In", 0.2443, 0.2152, 0.4652], ["In", 0.0389, 0.539, 0.4835], ["In", 0.2495, 0.7713, 0.4742], ["In", 0.5005, 0.9812, 0.4816], ["In", 0.7215, 0.2281, 0.4833], ["In", 0.5144, 0.5402, 0.4758], ["In", 0.7506, 0.7477, 0.4628], ["As", 0.1227, 0.3763, 0.4308], ["As", 0.3889, 0.1075, 0.4246], ["As", 0.1105, 0.8854, 0.429], ["As", 0.3677, 0.6328, 0.4277], ["As", 0.619, 0.3778, 0.4357], ["As", 0.8737, 0.144, 0.429], ["As", 0.6216, 0.8802, 0.4233], ["As", 0.8878, 0.6144, 0.4283], ["In", 0.0033, 0.2581, 0.3796], ["In", 0.2467, 0.9966, 0.3797], ["In", 0.0002, 0.7509, 0.3798], ["In", 0.2479, 0.4964, 0.381], ["In", 0.5001, 0.2517, 0.3809], ["In", 0.7552, 0.0074, 0.3806], ["In", 0.4983, 0.7492, 0.3789], ["In", 0.7503, 0.4947, 0.3819], ["As", 0.125, 0.125, 0.3322], ["As", 0.375, 0.375, 0.3322], ["As", 0.125, 0.625, 0.3322], ["As", 0.375, 0.875, 0.3322], ["As", 0.625, 0.125, 0.3322], ["As", 0.875, 0.375, 0.3322], ["As", 0.625, 0.625, 0.3322], ["As", 0.875, 0.875, 0.3322], ["In", 0.0, 0.0, 0.2848], ["In", 0.25, 0.25, 0.2848], ["In", 0.0, 0.5, 0.2848], ["In", 0.25, 0.75, 0.2848], ["In", 0.5, 0.0, 0.2848], ["In", 0.75, 0.25, 0.2848], ["In", 0.5, 0.5, 0.2848], ["In", 0.75, 0.75, 0.2848], ["As", 0.125, 0.375, 0.2373], ["As", 0.375, 0.125, 0.2373], ["As", 0.125, 0.875, 0.2373], ["As", 0.375, 0.625, 0.2373], ["As", 0.625, 0.375, 0.2373], ["As", 0.875, 0.125, 0.2373], ["As", 0.625, 0.875, 0.2373], ["As", 0.875, 0.625, 0.2373], ["In", 0.0, 0.25, 0.1898], ["In", 0.25, 0.0, 0.1898], ["In", 0.0, 0.75, 0.1898], ["In", 0.25, 0.5, 0.1898], ["In", 0.5, 0.25, 0.1898], ["In", 0.75, 0.0, 0.1898], ["In", 0.5, 0.75, 0.1898], ["In", 0.75, 0.5, 0.1898], ["As", 0.125, 0.125, 0.1424], ["As", 0.375, 0.375, 0.1424], ["As", 0.125, 0.625, 0.1424], ["As", 0.375, 0.875, 0.1424], ["As", 0.625, 0.125, 0.1424], ["As", 0.875, 0.375, 0.1424], ["As", 0.625, 0.625, 0.1424], ["As", 0.875, 0.875, 0.1424], ["In", 0.0025, 0.0032, 0.0921], ["In", 0.252, 0.2463, 0.093], ["In", 0.9994, 0.5033, 0.0938], ["In", 0.2494, 0.7512, 0.0968], ["In", 0.5048, 0.9983, 0.092], ["In", 0.7535, 0.244, 0.0959], ["In", 0.5025, 0.4992, 0.0929], ["In", 0.7518, 0.748, 0.096], ["As", 0.1162, 0.3702, 0.0444], ["As", 0.3876, 0.1337, 0.0421], ["As", 0.1452, 0.8819, 0.0459], ["As", 0.369, 0.629, 0.0489], ["As", 0.6447, 0.3794, 0.0494], ["As", 0.8678, 0.1234, 0.0425], ["As", 0.6305, 0.8636, 0.0449], ["As", 0.8826, 0.6373, 0.0459], ["In", 0.9597, 0.2839, 0.9963], ["In", 0.2948, 0.9802, 0.9965], ["In", 0.0157, 0.7614, 0.9994], ["In", 0.2632, 0.4812, 0.004], ["In", 0.524, 0.2648, 0.9976], ["In", 0.7874, 0.954, 0.9957], ["In", 0.4926, 0.7434, 0.9961], ["In", 0.7496, 0.5196, 0.9985], ["Zr", 0.0151, 0.7869, 0.6585], ["O", 0.821, 0.6147, 0.8691], ["Zr", 0.9893, 0.907, 0.7762], ["Zr", 0.2611, 0.2749, 0.8017], ["O", 0.63, 0.0598, 0.8781], ["Zr", 0.1652, 0.5955, 0.9106], ["O", 0.2098, 0.8709, 0.5706], ["O", 0.68, 0.089, 0.578], ["Zr", 0.5723, 0.7221, 0.552], ["Zr", 0.9501, 0.0776, 0.6776], ["O", 0.8701, 0.4077, 0.9652], ["Zr", 0.3982, 0.5294, 0.5923], ["Zr", 0.5519, 0.9789, 0.9306], ["O", 0.3544, 0.8853, 0.5022], ["Zr", 0.5729, 0.5928, 0.8236], ["O", 0.5913, 0.6159, 0.8864], ["O", 0.6479, 0.4374, 0.8148], ["O", 0.5532, 0.1356, 0.7008], ["O", 0.1479, 0.9274, 0.7934], ["O", 0.4675, 0.7072, 0.6054], ["Zr", 0.4862, 0.1384, 0.8367], ["O", 0.7861, 0.6123, 0.9436], ["O", 0.4146, 0.4076, 0.9896], ["O", 0.7556, 0.6143, 0.7252], ["Zr", 0.2784, 0.002, 0.5454], ["O", 0.7288, 0.5092, 0.628], ["Zr", 0.6992, 0.7608, 0.7414], ["O", 0.1562, 0.6304, 0.7497], ["Zr", 0.4893, 0.6809, 0.6795], ["Zr", 0.6618, 0.0609, 0.7455], ["O", 0.4268, 0.2661, 0.7954], ["O", 0.2684, 0.6412, 0.5857], ["O", 0.0954, 0.859, 0.7186], ["O", 0.7847, 0.8222, 0.8632], ["O", 0.0161, 0.0564, 0.743], ["O", 0.4388, 0.9073, 0.9718], ["O", 0.1955, 0.1767, 0.7551], ["O", 0.8949, 0.0353, 0.8965], ["O", 0.5904, 0.9437, 0.6393], ["O", 0.5317, 0.734, 0.7406], ["Zr", 0.0325, 0.5395, 0.7323], ["Zr", 0.5518, 0.3545, 0.7697], ["O", 0.204, 0.997, 0.9408], ["Zr", 0.2444, 0.7511, 0.7187], ["O", 0.4709, 0.5091, 0.7833], ["O", 0.5505, 0.2676, 0.8681], ["O", 0.4678, 0.9989, 0.8076], ["O", 0.1136, 0.4662, 0.5378], ["O", 0.8753, 0.3286, 0.618], ["Zr", 0.1848, 0.3228, 0.5596], ["O", 0.5818, 0.3619, 0.9437], ["Zr", 0.6597, 0.2394, 0.9078], ["Zr", 0.4429, 0.8573, 0.7808], ["Zr", 0.2466, 0.1663, 0.6434], ["O", 0.2885, 0.2984, 0.5161], ["Zr", 0.8026, 0.2979, 0.7005], ["O", 0.9005, 0.4532, 0.6916], ["O", 0.6845, 0.2878, 0.6577], ["O", 0.5512, 0.8296, 0.9003], ["O", 0.5859, 0.5843, 0.9823], ["O", 0.6551, 0.7281, 0.6715], ["O", 0.4882, 0.5624, 0.5406], ["O", 0.0882, 0.2457, 0.8238], ["O", 0.0839, 0.6667, 0.9541], ["O", 0.3118, 0.8867, 0.8526], ["O", 0.4265, 0.6697, 0.9403], ["O", 0.9486, 0.9087, 0.9722], ["Zr", 0.5099, 0.2719, 0.6605], ["Zr", 0.1818, 0.7822, 0.8306], ["Zr", 0.0584, 0.4616, 0.8287], ["O", 0.3018, 0.7318, 0.7899], ["Zr", 0.812, 0.5958, 0.6697], ["Zr", 0.7065, 0.7279, 0.9067], ["O", 0.2901, 0.4168, 0.5938], ["O", 0.5411, 0.3613, 0.6064], ["O", 0.4351, 0.0676, 0.5345], ["O", 0.0339, 0.254, 0.5468], ["O", 0.9224, 0.1133, 0.6207], ["Zr", 0.2683, 0.0253, 0.8809], ["O", 0.3145, 0.0603, 0.6892], ["O", 0.3072, 0.1556, 0.8434], ["O", 0.7998, 0.899, 0.5909], ["O", 0.7052, 0.971, 0.7956], ["Zr", 0.7498, 0.9815, 0.5378], ["O", 0.7959, 0.1298, 0.7102], ["O", 0.1471, 0.6649, 0.5059], ["Zr", 0.9007, 0.204, 0.5701], ["O", 0.1877, 0.7599, 0.657], ["O", 0.024, 0.7561, 0.5956], ["O", 0.4535, 0.1324, 0.6304], ["O", 0.9159, 0.0126, 0.8173], ["O", 0.9728, 0.6581, 0.693], ["O", 0.0339, 0.4934, 0.8931], ["Zr", 0.0308, 0.231, 0.759], ["Zr", 0.4843, 0.5031, 0.9458], ["O", 0.2923, 0.4131, 0.7558], ["O", 0.7304, 0.9098, 0.7111], ["O", 0.8924, 0.0692, 0.5281], ["O", 0.9148, 0.9172, 0.6681], ["O", 0.8209, 0.8329, 0.5137], ["O", 0.0557, 0.3961, 0.7664], ["Zr", 0.7404, 0.8694, 0.6498], ["O", 0.3869, 0.9413, 0.603], ["Zr", 0.5278, 0.0328, 0.5849], ["O", 0.8636, 0.7983, 0.7659], ["Zr", 0.1887, 0.0139, 0.7301], ["Zr", 0.4662, 0.9977, 0.6796], ["O", 0.5309, 0.948, 0.7339], ["O", 0.8488, 0.7329, 0.6366], ["O", 0.3909, 0.8078, 0.6737], ["Zr", 0.8661, 0.7451, 0.567], ["O", 0.9058, 0.4017, 0.842], ["Zr", 0.8684, 0.6967, 0.8181], ["O", 0.4993, 0.3748, 0.7114], ["O", 0.9618, 0.5742, 0.7922], ["O", 0.155, 0.6083, 0.8369], ["Zr", 0.7649, 0.9844, 0.8529], ["Zr", 0.103, 0.6162, 0.5681], ["O", 0.7043, 0.8902, 0.944], ["Zr", 0.02, 0.3917, 0.6463], ["O", 0.1191, 0.0745, 0.6725], ["O", 0.396, 0.5877, 0.8515], ["O", 0.1719, 0.0743, 0.5007], ["O", 0.3101, 0.8952, 0.7404], ["O", 0.032, 0.5255, 0.6149], ["O", 0.7116, 0.685, 0.5729], ["O", 0.763, 0.2931, 0.5448], ["O", 0.2398, 0.7343, 0.89], ["O", 0.4242, 0.0552, 0.8988], ["O", 0.795, 0.189, 0.8607], ["O", 0.0109, 0.7913, 0.8263], ["Zr", 0.4164, 0.7372, 0.8822], ["O", 0.6203, 0.1883, 0.7891], ["O", 0.6119, 0.6789, 0.4919], ["Zr", 0.9631, 0.1437, 0.8492], ["O", 0.2455, 0.1377, 0.5838], ["O", 0.1309, 0.2834, 0.6271], ["O", 0.8934, 0.2223, 0.7914], ["O", 0.7274, 0.3428, 0.7509], ["O", 0.2767, 0.5065, 0.9392], ["O", 0.9716, 0.2529, 0.6986], ["O", 0.9454, 0.6245, 0.5367], ["O", 0.5025, 0.7554, 0.8246], ["O", 0.5878, 0.8925, 0.5448], ["O", 0.1428, 0.4602, 0.6894], ["Zr", 0.3085, 0.7952, 0.6115], ["Zr", 0.8626, 0.4831, 0.9056], ["Zr", 0.3091, 0.554, 0.7966], ["O", 0.3363, 0.297, 0.6679], ["O", 0.4306, 0.533, 0.6545], ["Zr", 0.7062, 0.368, 0.6019], ["O", 0.099, 0.0609, 0.8757], ["O", 0.6607, 0.0692, 0.4923], ["O", 0.2277, 0.4199, 0.8297], ["O", 0.7474, 0.3765, 0.8888], ["Zr", 0.0274, 0.026, 0.9345], ["O", 0.6043, 0.1354, 0.9574], ["Zr", 0.3137, 0.4477, 0.6966], ["O", 0.0149, 0.1745, 0.9521], ["O", 0.3482, 0.6159, 0.7166], ["O", 0.7019, 0.6816, 0.8001], ["Zr", 0.7739, 0.3225, 0.8215]]}, "structure_after_r2scan": {"lattice_angstrom": [[12.219, 0.0, 0.0], [0.0, 12.219, 0.0], [0.0, 0.0, 32.181]], "sites_fractional": [["In", 0.0041, 0.0309, 0.4831], ["In", 0.2342, 0.202, 0.4748], ["In", 0.027, 0.5386, 0.4808], ["In", 0.2444, 0.7649, 0.4719], ["In", 0.491, 0.976, 0.4842], ["In", 0.7142, 0.2156, 0.4864], ["In", 0.5095, 0.5261, 0.4758], ["In", 0.7409, 0.7407, 0.4635], ["As", 0.1204, 0.3684, 0.4333], ["As", 0.3822, 0.1092, 0.4288], ["As", 0.1057, 0.8844, 0.429], ["As", 0.3655, 0.6249, 0.4277], ["As", 0.6183, 0.3681, 0.4361], ["As", 0.8704, 0.1386, 0.4319], ["As", 0.6155, 0.8783, 0.425], ["As", 0.8804, 0.6145, 0.4264], ["In", 0.0006, 0.2543, 0.3812], ["In", 0.2455, 0.9968, 0.3812], ["In", 0.9987, 0.7502, 0.3796], ["In", 0.243, 0.49, 0.3819], ["In", 0.4954, 0.2475, 0.382], ["In", 0.7523, 0.0034, 0.382], ["In", 0.4955, 0.7461, 0.3797], ["In", 0.7453, 0.4902, 0.3818], ["As", 0.125, 0.125, 0.3322], ["As", 0.375, 0.375, 0.3322], ["As", 0.125, 0.625, 0.3322], ["As", 0.375, 0.875, 0.3322], ["As", 0.625, 0.125, 0.3322], ["As", 0.875, 0.375, 0.3322], ["As", 0.625, 0.625, 0.3322], ["As", 0.875, 0.875, 0.3322], ["In", 0.0, 0.0, 0.2848], ["In", 0.25, 0.25, 0.2848], ["In", 0.0, 0.5, 0.2848], ["In", 0.25, 0.75, 0.2848], ["In", 0.5, 0.0, 0.2848], ["In", 0.75, 0.25, 0.2848], ["In", 0.5, 0.5, 0.2848], ["In", 0.75, 0.75, 0.2848], ["As", 0.125, 0.375, 0.2373], ["As", 0.375, 0.125, 0.2373], ["As", 0.125, 0.875, 0.2373], ["As", 0.375, 0.625, 0.2373], ["As", 0.625, 0.375, 0.2373], ["As", 0.875, 0.125, 0.2373], ["As", 0.625, 0.875, 0.2373], ["As", 0.875, 0.625, 0.2373], ["In", 0.0, 0.25, 0.1898], ["In", 0.25, 0.0, 0.1898], ["In", 0.0, 0.75, 0.1898], ["In", 0.25, 0.5, 0.1898], ["In", 0.5, 0.25, 0.1898], ["In", 0.75, 0.0, 0.1898], ["In", 0.5, 0.75, 0.1898], ["In", 0.75, 0.5, 0.1898], ["As", 0.125, 0.125, 0.1424], ["As", 0.375, 0.375, 0.1424], ["As", 0.125, 0.625, 0.1424], ["As", 0.375, 0.875, 0.1424], ["As", 0.625, 0.125, 0.1424], ["As", 0.875, 0.375, 0.1424], ["As", 0.625, 0.625, 0.1424], ["As", 0.875, 0.875, 0.1424], ["In", 0.9999, 0.0046, 0.092], ["In", 0.2486, 0.2484, 0.093], ["In", 0.0013, 0.5028, 0.0934], ["In", 0.2519, 0.7482, 0.0952], ["In", 0.5059, 0.9972, 0.0904], ["In", 0.7508, 0.2473, 0.0959], ["In", 0.4983, 0.5045, 0.0946], ["In", 0.7508, 0.7496, 0.0934], ["As", 0.1273, 0.3792, 0.0439], ["As", 0.3808, 0.1326, 0.0427], ["As", 0.1385, 0.8785, 0.0465], ["As", 0.3776, 0.6315, 0.0448], ["As", 0.6347, 0.3828, 0.0515], ["As", 0.8679, 0.1306, 0.0428], ["As", 0.6303, 0.8635, 0.0399], ["As", 0.8789, 0.6301, 0.0444], ["In", 0.9709, 0.2869, 0.9983], ["In", 0.2862, 0.9763, 0.9976], ["In", 0.0009, 0.7671, 0.9993], ["In", 0.2781, 0.4848, 0.9979], ["In", 0.514, 0.2687, 0.9996], ["In", 0.7795, 0.9728, 0.9934], ["In", 0.496, 0.737, 0.9862], ["In", 0.7469, 0.5047, 0.9969], ["Zr", 0.015, 0.7696, 0.6583], ["O", 0.7974, 0.5926, 0.8667], ["Zr", 0.9645, 0.9143, 0.7883], ["Zr", 0.2509, 0.2648, 0.7992], ["O", 0.6109, 0.0683, 0.8803], ["Zr", 0.1375, 0.6154, 0.9083], ["O", 0.2094, 0.8254, 0.5685], ["O", 0.6675, 0.0633, 0.582], ["Zr", 0.568, 0.6975, 0.5533], ["Zr", 0.9301, 0.0591, 0.6811], ["O", 0.8697, 0.3959, 0.9636], ["Zr", 0.4021, 0.4973, 0.5947], ["Zr", 0.5407, 0.9868, 0.9343], ["O", 0.3509, 0.8734, 0.501], ["Zr", 0.5522, 0.5913, 0.8128], ["O", 0.5741, 0.5939, 0.8823], ["O", 0.6437, 0.4486, 0.8087], ["O", 0.5339, 0.0997, 0.7124], ["O", 0.13, 0.9067, 0.7869], ["O", 0.4659, 0.6747, 0.6056], ["Zr", 0.4745, 0.1483, 0.8439], ["O", 0.7918, 0.6004, 0.9424], ["O", 0.4135, 0.3991, 0.9726], ["O", 0.7802, 0.6163, 0.7333], ["Zr", 0.2716, 0.9704, 0.5495], ["O", 0.7015, 0.4853, 0.6406], ["Zr", 0.6905, 0.7498, 0.7462], ["O", 0.1399, 0.6215, 0.75], ["Zr", 0.4844, 0.645, 0.6882], ["Zr", 0.6605, 0.0255, 0.7482], ["O", 0.4169, 0.2574, 0.7967], ["O", 0.2705, 0.6123, 0.582], ["O", 0.1081, 0.8473, 0.7084], ["O", 0.7793, 0.813, 0.8699], ["O", 0.9952, 0.0407, 0.7459], ["O", 0.4284, 0.9048, 0.9729], ["O", 0.1788, 0.1612, 0.7556], ["O", 0.8894, 0.0478, 0.9054], ["O", 0.5776, 0.9167, 0.6476], ["O", 0.5378, 0.6671, 0.7488], ["Zr", 0.0093, 0.532, 0.7359], ["Zr", 0.542, 0.3476, 0.7711], ["O", 0.1989, 0.9912, 0.9413], ["Zr", 0.2423, 0.7402, 0.7189], ["O", 0.4505, 0.4861, 0.7812], ["O", 0.5128, 0.2753, 0.8862], ["O", 0.4719, 0.0202, 0.8056], ["O", 0.1201, 0.4697, 0.5303], ["O", 0.8557, 0.3199, 0.6221], ["Zr", 0.1575, 0.3388, 0.5648], ["O", 0.6243, 0.3629, 0.9543], ["Zr", 0.6507, 0.2381, 0.9102], ["Zr", 0.4215, 0.8727, 0.792], ["Zr", 0.2248, 0.1481, 0.6458], ["O", 0.2662, 0.2794, 0.5283], ["Zr", 0.7875, 0.283, 0.6984], ["O", 0.887, 0.442, 0.6934], ["O", 0.6667, 0.2538, 0.6555], ["O", 0.5504, 0.792, 0.9188], ["O", 0.5969, 0.5879, 0.972], ["O", 0.6504, 0.7083, 0.6791], ["O", 0.4866, 0.5361, 0.5408], ["O", 0.0831, 0.2399, 0.8233], ["O", 0.0577, 0.7133, 0.9439], ["O", 0.2932, 0.9013, 0.84], ["O", 0.4067, 0.6194, 0.938], ["O", 0.9401, 0.9207, 0.9768], ["Zr", 0.495, 0.2454, 0.6633], ["Zr", 0.1748, 0.7727, 0.8271], ["Zr", 0.0486, 0.4424, 0.8304], ["O", 0.2935, 0.7261, 0.7861], ["Zr", 0.7967, 0.5855, 0.6742], ["Zr", 0.6989, 0.6961, 0.9042], ["O", 0.2787, 0.4021, 0.6033], ["O", 0.5189, 0.3496, 0.61], ["O", 0.4268, 0.045, 0.5407], ["O", 0.0154, 0.2537, 0.5503], ["O", 0.8994, 0.1033, 0.625], ["Zr", 0.254, 0.0231, 0.8798], ["O", 0.2988, 0.0406, 0.6882], ["O", 0.2962, 0.1559, 0.8463], ["O", 0.7866, 0.8769, 0.5931], ["O", 0.7098, 0.9851, 0.8039], ["Zr", 0.7384, 0.9646, 0.5406], ["O", 0.7814, 0.1154, 0.7124], ["O", 0.1324, 0.6683, 0.503], ["Zr", 0.8856, 0.1929, 0.5739], ["O", 0.1875, 0.7219, 0.6555], ["O", 0.0142, 0.7375, 0.596], ["O", 0.4522, 0.0999, 0.6368], ["O", 0.9106, 0.0163, 0.8299], ["O", 0.9695, 0.6381, 0.6889], ["O", 0.0104, 0.5159, 0.888], ["Zr", 0.0147, 0.2178, 0.7607], ["Zr", 0.5165, 0.4857, 0.9347], ["O", 0.2731, 0.3929, 0.7521], ["O", 0.7311, 0.8986, 0.7148], ["O", 0.8805, 0.0574, 0.5318], ["O", 0.907, 0.8977, 0.668], ["O", 0.8117, 0.8169, 0.5159], ["O", 0.0339, 0.3853, 0.7671], ["Zr", 0.7342, 0.8504, 0.652], ["O", 0.379, 0.9053, 0.6036], ["Zr", 0.5178, 0.0013, 0.5913], ["O", 0.8544, 0.7986, 0.7727], ["Zr", 0.1735, 0.9974, 0.7297], ["Zr", 0.4511, 0.9678, 0.6894], ["O", 0.5376, 0.8941, 0.7419], ["O", 0.8363, 0.7132, 0.6373], ["O", 0.3894, 0.774, 0.6789], ["Zr", 0.8557, 0.7234, 0.5678], ["O", 0.9197, 0.3524, 0.8564], ["Zr", 0.8606, 0.6903, 0.8224], ["O", 0.5028, 0.3482, 0.7117], ["O", 0.95, 0.5592, 0.7979], ["O", 0.1538, 0.6031, 0.836], ["Zr", 0.7608, 0.9873, 0.8678], ["Zr", 0.1064, 0.6161, 0.5644], ["O", 0.705, 0.9445, 0.9351], ["Zr", 0.0072, 0.3825, 0.6481], ["O", 0.0983, 0.0658, 0.6758], ["O", 0.3895, 0.5859, 0.8429], ["O", 0.164, 0.0542, 0.5053], ["O", 0.3156, 0.8937, 0.7396], ["O", 0.0471, 0.4886, 0.6061], ["O", 0.7071, 0.652, 0.5733], ["O", 0.7468, 0.2779, 0.5492], ["O", 0.2481, 0.739, 0.8867], ["O", 0.4121, 0.0424, 0.8986], ["O", 0.7804, 0.1834, 0.8672], ["O", 0.0034, 0.7839, 0.8324], ["Zr", 0.4158, 0.7086, 0.885], ["O", 0.6179, 0.2223, 0.8104], ["O", 0.6058, 0.6638, 0.4919], ["Zr", 0.9524, 0.1647, 0.857], ["O", 0.2318, 0.0883, 0.5913], ["O", 0.1122, 0.2679, 0.6288], ["O", 0.8818, 0.213, 0.7964], ["O", 0.7184, 0.3251, 0.7502], ["O", 0.1995, 0.5084, 0.9435], ["O", 0.9542, 0.2384, 0.7009], ["O", 0.94, 0.6101, 0.5362], ["O", 0.4943, 0.7672, 0.8307], ["O", 0.5828, 0.8679, 0.5482], ["O", 0.1211, 0.4492, 0.6907], ["Zr", 0.3091, 0.7576, 0.6124], ["Zr", 0.8548, 0.4667, 0.9049], ["Zr", 0.2897, 0.5439, 0.7908], ["O", 0.3246, 0.2748, 0.6711], ["O", 0.4171, 0.5129, 0.6582], ["Zr", 0.6864, 0.3543, 0.6057], ["O", 0.0898, 0.0655, 0.8784], ["O", 0.6528, 0.0571, 0.4954], ["O", 0.2153, 0.4117, 0.8265], ["O", 0.7247, 0.3779, 0.8827], ["Zr", 0.0278, 0.0296, 0.9386], ["O", 0.5815, 0.1372, 0.9604], ["Zr", 0.2872, 0.4298, 0.6929], ["O", 0.0278, 0.1809, 0.9538], ["O", 0.3325, 0.5903, 0.7214], ["O", 0.6927, 0.6884, 0.8053], ["Zr", 0.7544, 0.3117, 0.8209]]}, "definitions": "The barrier for holes is the channel's valence edge less the insulator's, and that for electrons is the insulator's conduction edge less the channel's. By our own rule, the glass's valence edge passes over one filled level for every 20 anions, which in oxides usually puts it 0.2 to 0.7 eV under the highest, and with nitrogen can put it further. Its conduction edge passes over up to as many empty levels that are spread over fewer than ten atoms.", "run_times": ["r²SCAN and HSE06 on the channel's crystal in our DFT code (8 atoms): 52 s on 16 vCPUs (AMD EPYC).", "melt, quench and vibrations of the glass with PET-MAD, 6 runs (99 atoms): 888 to 1,535 s each on 4 vCPUs (AMD EPYC, Intel Xeon).", "r²SCAN relaxation of the glass in our DFT code, 6 runs (99 atoms): 70 to 394 s each on 16 vCPUs (AMD EPYC, Intel Xeon).", "levels of the glass in our DFT code, once with HSE06 and twice with dielectric-dependent PBE0, 6 runs (99 atoms): 195 to 486 s each on 16 vCPUs (AMD EPYC, Intel Xeon).", "melt and quench of the insulator on the channel with PET-MAD, 10 runs (250 atoms): 930 to 10,585 s each on 16 vCPUs (AMD EPYC, Intel Xeon).", "r²SCAN relaxation of the stack in our DFT code, 10 runs (250 atoms): 260 to 533 s each on 16 vCPUs (AMD EPYC, Intel Xeon)."]}